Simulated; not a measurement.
{"formula": "Sc5Rh4Si10", "space_group": "P4/mbm", "property": "shifts of the vibrations at Γ with pressure", "method": {"name": "harmonic modes at Γ, from force constants by perturbation theory in r²SCAN, in cells with 2% less and more volume, with the shape and atoms relaxed", "program": "The DFT code, with our own scripts for the modes and their slopes", "known_error": "In our only test on a metal, Sb, the slope was nearly twice the measured one, while in 14 insulators without moments, half of 62 measured slopes, all under 10 cm⁻¹ per GPa, were met within 0.4."}, "notes": ["A Grüneisen parameter is −d ln ν/d ln V, and a slope is that times the frequency over the bulk modulus, both at zero pressure and 0 K.", "In our tests, two codes' Grüneisen parameters differed by up to 0.15 for lines above 170 cm⁻¹, and mostly by up to 0.4 for those from 90 to 150, and none under 90 was compared. For a line near 90 cm⁻¹ that pressure softens fast, they were −5.9 and −4.4.", "In our tests on 20 non-magnetic metals in r²SCAN, 1.5 times the k-points along each axis changed the highest line's Grüneisen parameter by 3% or less in 18, and by 10 and 14% in the other two.", "The k-points can move a metal's low modes far: in our tests a denser mesh raised one by half in one metal, and made a large imaginary one real in another."], "caution": "Some of these results are doubtful; see the notes after them.", "structure": {"cell": {"a": 12.341, "c": 4.044}, "sites": [["Sc", "2a", 0, 0, 0], ["Sc", "4h", 0.1137, 0.6137, 0.5], ["Sc", "4h", 0.3256, 0.8256, 0.5], ["Rh", "8i", 0.0205, 0.2458, 0], ["Si", "4g", 0.4341, 0.9341, 0], ["Si", "8i", 0.1637, 0.7992, 0], ["Si", "8j", 0.0039, 0.1537, 0.5]], "relaxed_in": "r²SCAN", "starting_structure": "a calculated one from the Materials Project"}, "values": {"highest_mode_slope_cm-1_per_GPa": 7.0, "highest_mode_gruneisen_parameter": 1.97, "least_gruneisen_parameter_of_modes_from_50_cm-1": -1.1, "modes": [{"frequency_cm-1": 59, "symmetry": "A1u", "allowed_in": "neither Raman nor infrared", "gruneisen_parameter": 1.3, "slope_cm-1_per_GPa": 0.6, "kinetic_energy_and_motion": "Rh 64%, Si 20%, Sc 15%"}, {"frequency_cm-1": 75, "symmetry": "Eu", "allowed_in": "infrared", "gruneisen_parameter": 1.7, "slope_cm-1_per_GPa": 0.9, "kinetic_energy_and_motion": "Si 82%"}, {"frequency_cm-1": 76, "symmetry": "Eg", "allowed_in": "Raman", "gruneisen_parameter": 1.3, "slope_cm-1_per_GPa": 0.7, "kinetic_energy_and_motion": "Si 47%, Rh 28%, Sc 25%"}, {"frequency_cm-1": 90, "symmetry": "A2u", "allowed_in": "infrared", "gruneisen_parameter": 2.1, "slope_cm-1_per_GPa": 1.4, "kinetic_energy_and_motion": "Si 44%, Sc 40%, Rh 16%"}, {"frequency_cm-1": 92, "symmetry": "B1g", "allowed_in": "Raman", "gruneisen_parameter": 3.3, "slope_cm-1_per_GPa": 2.2, "kinetic_energy_and_motion": "Si 70%, Rh 30%"}, {"frequency_cm-1": 97, "symmetry": "A1g", "allowed_in": "Raman", "gruneisen_parameter": 1.1, "slope_cm-1_per_GPa": 0.7, "kinetic_energy_and_motion": "Rh 53%, Si 26%, Sc 21%"}, {"frequency_cm-1": 99, "symmetry": "B1u", "allowed_in": "neither Raman nor infrared", "gruneisen_parameter": 1.0, "slope_cm-1_per_GPa": 0.7, "kinetic_energy_and_motion": "Si 44%, Rh 33%, Sc 23%"}, {"frequency_cm-1": 99, "symmetry": "Eu", "allowed_in": "infrared", "gruneisen_parameter": 1.8, "slope_cm-1_per_GPa": 1.3, "kinetic_energy_and_motion": "Rh 37%, Sc 36%, Si 28%"}, {"frequency_cm-1": 102, "symmetry": "Eu", "allowed_in": "infrared", "gruneisen_parameter": 0.7, "slope_cm-1_per_GPa": 0.5, "kinetic_energy_and_motion": "Si 86%"}, {"frequency_cm-1": 103, "symmetry": "B1g", "allowed_in": "Raman", "gruneisen_parameter": 2.3, "slope_cm-1_per_GPa": 1.7, "kinetic_energy_and_motion": "Si 52%, Rh 24%, Sc 23%"}, {"frequency_cm-1": 104, "symmetry": "A2g", "allowed_in": "neither Raman nor infrared", "gruneisen_parameter": -1.1, "slope_cm-1_per_GPa": -0.8, "kinetic_energy_and_motion": "Si 72%"}, {"frequency_cm-1": 108, "symmetry": "Eg", "allowed_in": "Raman", "gruneisen_parameter": 1.5, "slope_cm-1_per_GPa": 1.1, "kinetic_energy_and_motion": "Rh 73%"}, {"frequency_cm-1": 120, "symmetry": "B2g", "allowed_in": "Raman", "gruneisen_parameter": 3.9, "slope_cm-1_per_GPa": 3.3, "kinetic_energy_and_motion": "Si 79%, Sc 19%; stretches Si–Si"}, {"frequency_cm-1": 120, "symmetry": "B1u", "allowed_in": "neither Raman nor infrared", "gruneisen_parameter": 1.9, "slope_cm-1_per_GPa": 1.7, "kinetic_energy_and_motion": "Sc 53%, Si 32%"}, {"frequency_cm-1": 124, "symmetry": "Eg", "allowed_in": "Raman", "gruneisen_parameter": 1.3, "slope_cm-1_per_GPa": 1.2, "kinetic_energy_and_motion": "Rh 58%, Si 30%"}, {"frequency_cm-1": 128, "symmetry": "B1g", "allowed_in": "Raman", "gruneisen_parameter": 1.2, "slope_cm-1_per_GPa": 1.1, "kinetic_energy_and_motion": "Rh 60%, Si 31%"}, {"frequency_cm-1": 130, "symmetry": "B2u", "allowed_in": "neither Raman nor infrared", "gruneisen_parameter": 1.1, "slope_cm-1_per_GPa": 1.1, "kinetic_energy_and_motion": "Rh 84%, Si 16%"}, {"frequency_cm-1": 131, "symmetry": "A1g", "allowed_in": "Raman", "gruneisen_parameter": -1.1, "slope_cm-1_per_GPa": -1.1, "kinetic_energy_and_motion": "Si 82%, Sc 15%"}, {"frequency_cm-1": 132, "symmetry": "B2g", "allowed_in": "Raman", "gruneisen_parameter": 2.8, "slope_cm-1_per_GPa": 2.7, "kinetic_energy_and_motion": "Sc 81%, Si 18%"}, {"frequency_cm-1": 137, "symmetry": "A1g", "allowed_in": "Raman", "gruneisen_parameter": 1.7, "slope_cm-1_per_GPa": 1.7, "kinetic_energy_and_motion": "Sc 75%, Rh 16%"}, {"frequency_cm-1": 142, "symmetry": "Eu", "allowed_in": "infrared", "gruneisen_parameter": 2.3, "slope_cm-1_per_GPa": 2.4, "kinetic_energy_and_motion": "Sc 84%"}, {"frequency_cm-1": 144, "symmetry": "A1u", "allowed_in": "neither Raman nor infrared", "gruneisen_parameter": 1.7, "slope_cm-1_per_GPa": 1.7, "kinetic_energy_and_motion": "Si 89%"}, {"frequency_cm-1": 151, "symmetry": "Eg", "allowed_in": "Raman", "gruneisen_parameter": 1.1, "slope_cm-1_per_GPa": 1.2, "kinetic_energy_and_motion": "Si 99%"}, {"frequency_cm-1": 151, "symmetry": "B2u", "allowed_in": "neither Raman nor infrared", "gruneisen_parameter": 1.2, "slope_cm-1_per_GPa": 1.3, "kinetic_energy_and_motion": "Si 97%"}, {"frequency_cm-1": 152, "symmetry": "Eu", "allowed_in": "infrared", "gruneisen_parameter": 1.0, "slope_cm-1_per_GPa": 1.1, "kinetic_energy_and_motion": "Si 43%, Rh 41%, Sc 16%"}, {"frequency_cm-1": 152, "symmetry": "B1u", "allowed_in": "neither Raman nor infrared", "gruneisen_parameter": 2.0, "slope_cm-1_per_GPa": 2.1, "kinetic_energy_and_motion": "Rh 39%, Sc 38%, Si 23%"}, {"frequency_cm-1": 154, "symmetry": "A2u", "allowed_in": "infrared", "gruneisen_parameter": 3.8, "slope_cm-1_per_GPa": 4.1, "kinetic_energy_and_motion": "Sc 78%, Rh 19%"}, {"frequency_cm-1": 156, "symmetry": "A2g", "allowed_in": "neither Raman nor infrared", "gruneisen_parameter": 0.4, "slope_cm-1_per_GPa": 0.4, "kinetic_energy_and_motion": "Rh 72%, Si 23%"}, {"frequency_cm-1": 159, "symmetry": "A2g", "allowed_in": "neither Raman nor infrared", "gruneisen_parameter": 1.9, "slope_cm-1_per_GPa": 2.2, "kinetic_energy_and_motion": "Sc 48%, Rh 39%"}, {"frequency_cm-1": 161, "symmetry": "Eg", "allowed_in": "Raman", "gruneisen_parameter": 2.5, "slope_cm-1_per_GPa": 2.9, "kinetic_energy_and_motion": "Sc 75%"}, {"frequency_cm-1": 161, "symmetry": "A1u", "allowed_in": "neither Raman nor infrared", "gruneisen_parameter": 3.3, "slope_cm-1_per_GPa": 3.9, "kinetic_energy_and_motion": "Sc 75%, Rh 15%"}, {"frequency_cm-1": 166, "symmetry": "A2u", "allowed_in": "infrared", "gruneisen_parameter": 2.6, "slope_cm-1_per_GPa": 3.2, "kinetic_energy_and_motion": "Sc 80%, Si 16%"}, {"frequency_cm-1": 166, "symmetry": "B2g", "allowed_in": "Raman", "gruneisen_parameter": 1.7, "slope_cm-1_per_GPa": 2.0, "kinetic_energy_and_motion": "Rh 83%"}, {"frequency_cm-1": 167, "symmetry": "A2g", "allowed_in": "neither Raman nor infrared", "gruneisen_parameter": 2.0, "slope_cm-1_per_GPa": 2.4, "kinetic_energy_and_motion": "Sc 56%, Rh 25%, Si 19%"}, {"frequency_cm-1": 168, "symmetry": "B1g", "allowed_in": "Raman", "gruneisen_parameter": 2.8, "slope_cm-1_per_GPa": 3.3, "kinetic_energy_and_motion": "Sc 86%"}, {"frequency_cm-1": 168, "symmetry": "Eu", "allowed_in": "infrared", "gruneisen_parameter": 2.4, "slope_cm-1_per_GPa": 2.9, "kinetic_energy_and_motion": "Sc 76%, Rh 17%"}, {"frequency_cm-1": 178, "symmetry": "Eu", "allowed_in": "infrared", "gruneisen_parameter": 1.63, "slope_cm-1_per_GPa": 2.1, "kinetic_energy_and_motion": "Rh 65%, Sc 24%"}, {"frequency_cm-1": 184, "symmetry": "Eu", "allowed_in": "infrared", "gruneisen_parameter": 1.66, "slope_cm-1_per_GPa": 2.2, "kinetic_energy_and_motion": "Sc 57%, Si 25%, Rh 18%"}, {"frequency_cm-1": 197, "symmetry": "B2g", "allowed_in": "Raman", "gruneisen_parameter": 1.68, "slope_cm-1_per_GPa": 2.4, "kinetic_energy_and_motion": "Rh 59%, Sc 32%"}, {"frequency_cm-1": 197, "symmetry": "A1g", "allowed_in": "Raman", "gruneisen_parameter": 1.62, "slope_cm-1_per_GPa": 2.3, "kinetic_energy_and_motion": "Rh 76%"}, {"frequency_cm-1": 202, "symmetry": "Eg", "allowed_in": "Raman", "gruneisen_parameter": 0.99, "slope_cm-1_per_GPa": 1.4, "kinetic_energy_and_motion": "Si 87%"}, {"frequency_cm-1": 204, "symmetry": "A2g", "allowed_in": "neither Raman nor infrared", "gruneisen_parameter": 1.61, "slope_cm-1_per_GPa": 2.4, "kinetic_energy_and_motion": "Si 60%, Sc 26%"}, {"frequency_cm-1": 206, "symmetry": "A2u", "allowed_in": "infrared", "gruneisen_parameter": 1.39, "slope_cm-1_per_GPa": 2.1, "kinetic_energy_and_motion": "Si 85%, Sc 15%"}, {"frequency_cm-1": 207, "symmetry": "Eu", "allowed_in": "infrared", "gruneisen_parameter": 1.51, "slope_cm-1_per_GPa": 2.2, "kinetic_energy_and_motion": "Sc 62%, Si 22%, Rh 16%"}, {"frequency_cm-1": 211, "symmetry": "B2g", "allowed_in": "Raman", "gruneisen_parameter": 1.45, "slope_cm-1_per_GPa": 2.2, "kinetic_energy_and_motion": "Sc 60%, Rh 37%"}, {"frequency_cm-1": 212, "symmetry": "Eu", "allowed_in": "infrared", "gruneisen_parameter": 1.51, "slope_cm-1_per_GPa": 2.3, "kinetic_energy_and_motion": "Sc 53%, Si 24%, Rh 23%"}, {"frequency_cm-1": 212, "symmetry": "B1g", "allowed_in": "Raman", "gruneisen_parameter": 1.35, "slope_cm-1_per_GPa": 2.1, "kinetic_energy_and_motion": "Sc 63%, Si 23%"}, {"frequency_cm-1": 216, "symmetry": "B1u", "allowed_in": "neither Raman nor infrared", "gruneisen_parameter": 1.67, "slope_cm-1_per_GPa": 2.6, "kinetic_energy_and_motion": "Si 72%, Sc 27%"}, {"frequency_cm-1": 216, "symmetry": "Eu", "allowed_in": "infrared", "gruneisen_parameter": 1.6, "slope_cm-1_per_GPa": 2.5, "kinetic_energy_and_motion": "Sc 55%, Rh 28%, Si 16%"}, {"frequency_cm-1": 217, "symmetry": "A1g", "allowed_in": "Raman", "gruneisen_parameter": 1.56, "slope_cm-1_per_GPa": 2.4, "kinetic_energy_and_motion": "Sc 73%, Rh 24%"}, {"frequency_cm-1": 223, "symmetry": "A2g", "allowed_in": "neither Raman nor infrared", "gruneisen_parameter": 0.95, "slope_cm-1_per_GPa": 1.5, "kinetic_energy_and_motion": "Si 54%, Sc 40%"}, {"frequency_cm-1": 242, "symmetry": "Eu", "allowed_in": "infrared", "gruneisen_parameter": 1.6, "slope_cm-1_per_GPa": 2.8, "kinetic_energy_and_motion": "Sc 43%, Si 32%, Rh 26%"}, {"frequency_cm-1": 247, "symmetry": "B1g", "allowed_in": "Raman", "gruneisen_parameter": 1.77, "slope_cm-1_per_GPa": 3.1, "kinetic_energy_and_motion": "Rh 46%, Si 43%; stretches Rh–Si"}, {"frequency_cm-1": 290, "symmetry": "Eg", "allowed_in": "Raman", "gruneisen_parameter": 1.55, "slope_cm-1_per_GPa": 3.2, "kinetic_energy_and_motion": "Sc 62%, Si 38%"}, {"frequency_cm-1": 291, "symmetry": "B1u", "allowed_in": "neither Raman nor infrared", "gruneisen_parameter": 1.61, "slope_cm-1_per_GPa": 3.4, "kinetic_energy_and_motion": "Sc 58%, Si 42%"}, {"frequency_cm-1": 295, "symmetry": "A2u", "allowed_in": "infrared", "gruneisen_parameter": 1.59, "slope_cm-1_per_GPa": 3.4, "kinetic_energy_and_motion": "Sc 58%, Si 42%"}, {"frequency_cm-1": 318, "symmetry": "B2g", "allowed_in": "Raman", "gruneisen_parameter": 1.3, "slope_cm-1_per_GPa": 3.0, "kinetic_energy_and_motion": "Si 95%; stretches Rh–Si"}, {"frequency_cm-1": 320, "symmetry": "Eu", "allowed_in": "infrared", "gruneisen_parameter": 1.48, "slope_cm-1_per_GPa": 3.4, "kinetic_energy_and_motion": "Si 80%"}, {"frequency_cm-1": 322, "symmetry": "A1g", "allowed_in": "Raman", "gruneisen_parameter": 1.76, "slope_cm-1_per_GPa": 4.1, "kinetic_energy_and_motion": "Si 89%; stretches Si–Si and Rh–Si"}, {"frequency_cm-1": 325, "symmetry": "B1g", "allowed_in": "Raman", "gruneisen_parameter": 1.23, "slope_cm-1_per_GPa": 2.9, "kinetic_energy_and_motion": "Si 92%; stretches Rh–Si"}, {"frequency_cm-1": 328, "symmetry": "A2g", "allowed_in": "neither Raman nor infrared", "gruneisen_parameter": 1.78, "slope_cm-1_per_GPa": 4.2, "kinetic_energy_and_motion": "Si 86%; stretches Si–Si"}, {"frequency_cm-1": 334, "symmetry": "Eu", "allowed_in": "infrared", "gruneisen_parameter": 1.56, "slope_cm-1_per_GPa": 3.7, "kinetic_energy_and_motion": "Si 79%, Sc 17%"}, {"frequency_cm-1": 337, "symmetry": "Eu", "allowed_in": "infrared", "gruneisen_parameter": 1.56, "slope_cm-1_per_GPa": 3.8, "kinetic_energy_and_motion": "Si 79%"}, {"frequency_cm-1": 356, "symmetry": "Eu", "allowed_in": "infrared", "gruneisen_parameter": 1.81, "slope_cm-1_per_GPa": 4.6, "kinetic_energy_and_motion": "Si 92%; stretches Rh–Si"}, {"frequency_cm-1": 356, "symmetry": "B2g", "allowed_in": "Raman", "gruneisen_parameter": 1.41, "slope_cm-1_per_GPa": 3.6, "kinetic_energy_and_motion": "Si 93%; stretches Rh–Si"}, {"frequency_cm-1": 357, "symmetry": "A1g", "allowed_in": "Raman", "gruneisen_parameter": 1.67, "slope_cm-1_per_GPa": 4.3, "kinetic_energy_and_motion": "Si 86%; stretches Rh–Si"}, {"frequency_cm-1": 359, "symmetry": "B1g", "allowed_in": "Raman", "gruneisen_parameter": 1.86, "slope_cm-1_per_GPa": 4.8, "kinetic_energy_and_motion": "Si 86%; stretches Rh–Si"}, {"frequency_cm-1": 359, "symmetry": "Eu", "allowed_in": "infrared", "gruneisen_parameter": 1.93, "slope_cm-1_per_GPa": 5.0, "kinetic_energy_and_motion": "Si 79%, Rh 18%; stretches Rh–Si"}, {"frequency_cm-1": 359, "symmetry": "A2g", "allowed_in": "neither Raman nor infrared", "gruneisen_parameter": 1.84, "slope_cm-1_per_GPa": 4.8, "kinetic_energy_and_motion": "Si 86%; stretches Rh–Si"}, {"frequency_cm-1": 389, "symmetry": "A2g", "allowed_in": "neither Raman nor infrared", "gruneisen_parameter": 1.69, "slope_cm-1_per_GPa": 4.8, "kinetic_energy_and_motion": "Si 86%; stretches Rh–Si"}, {"frequency_cm-1": 402, "symmetry": "Eu", "allowed_in": "infrared", "gruneisen_parameter": 1.56, "slope_cm-1_per_GPa": 4.5, "kinetic_energy_and_motion": "Si 88%; stretches Rh–Si"}, {"frequency_cm-1": 414, "symmetry": "Eg", "allowed_in": "Raman", "gruneisen_parameter": 1.54, "slope_cm-1_per_GPa": 4.6, "kinetic_energy_and_motion": "Si 85%, Rh 15%; stretches Rh–Si"}, {"frequency_cm-1": 415, "symmetry": "Eg", "allowed_in": "Raman", "gruneisen_parameter": 1.54, "slope_cm-1_per_GPa": 4.6, "kinetic_energy_and_motion": "Si 85%, Rh 15%; stretches Rh–Si"}, {"frequency_cm-1": 415, "symmetry": "B1g", "allowed_in": "Raman", "gruneisen_parameter": 1.35, "slope_cm-1_per_GPa": 4.0, "kinetic_energy_and_motion": "Si 91%; stretches Rh–Si"}, {"frequency_cm-1": 417, "symmetry": "A2u", "allowed_in": "infrared", "gruneisen_parameter": 1.66, "slope_cm-1_per_GPa": 5.0, "kinetic_energy_and_motion": "Si 80%, Rh 16%; stretches Rh–Si"}, {"frequency_cm-1": 418, "symmetry": "A1u", "allowed_in": "neither Raman nor infrared", "gruneisen_parameter": 1.66, "slope_cm-1_per_GPa": 5.0, "kinetic_energy_and_motion": "Si 80%, Rh 16%; stretches Rh–Si"}, {"frequency_cm-1": 424, "symmetry": "B2u", "allowed_in": "neither Raman nor infrared", "gruneisen_parameter": 1.47, "slope_cm-1_per_GPa": 4.5, "kinetic_energy_and_motion": "Si 87%; stretches Rh–Si"}, {"frequency_cm-1": 424, "symmetry": "B1u", "allowed_in": "neither Raman nor infrared", "gruneisen_parameter": 1.46, "slope_cm-1_per_GPa": 4.5, "kinetic_energy_and_motion": "Si 87%; stretches Rh–Si"}, {"frequency_cm-1": 429, "symmetry": "Eu", "allowed_in": "infrared", "gruneisen_parameter": 1.52, "slope_cm-1_per_GPa": 4.7, "kinetic_energy_and_motion": "Si 93%; stretches Rh–Si and Si–Si"}, {"frequency_cm-1": 429, "symmetry": "B2g", "allowed_in": "Raman", "gruneisen_parameter": 1.51, "slope_cm-1_per_GPa": 4.7, "kinetic_energy_and_motion": "Si 93%; stretches Rh–Si and Si–Si"}, {"frequency_cm-1": 431, "symmetry": "A1g", "allowed_in": "Raman", "gruneisen_parameter": 1.5, "slope_cm-1_per_GPa": 4.6, "kinetic_energy_and_motion": "Si 94%; stretches Rh–Si and Si–Si"}, {"frequency_cm-1": 489, "symmetry": "A1g", "allowed_in": "Raman", "gruneisen_parameter": 1.99, "slope_cm-1_per_GPa": 7.0, "kinetic_energy_and_motion": "Si 98%; stretches Si–Si"}, {"frequency_cm-1": 490, "symmetry": "B2g", "allowed_in": "Raman", "gruneisen_parameter": 1.97, "slope_cm-1_per_GPa": 7.0, "kinetic_energy_and_motion": "Si 98%; stretches Si–Si"}], "bulk_modulus_GPa": 139, "percent_change_of_axes_for_1_percent_of_volume": {"a": 0.31, "c": 0.39}}, "ground_state": {"method": "r²SCAN", "program": "dft", "energy_above_hull_meV_per_atom": 32, "magnetic_order": "none"}, "notes_on_the_results": {"notes": ["If it's really a metal, free electrons largely hide the infrared lines.", "Its harmonic spectrum, by frozen waves, has a mode of 59i cm⁻¹ at Z, so the crystal may distort at 0 K, and all of this is for the undistorted structure."]}, "run_times": {"this_property": ["r²SCAN relaxation in a fixed cell, 5 runs (38 atoms, 144 k-points): from 35 s to 71 s (both of those: 4 steps) on 16 vCPUs, summing to 4.2 min.", "r²SCAN DFPT Γ-point phonons with their ground state, 3 runs (38 atoms, 144 k-points): 2.7 to 3.8 h each on 16 vCPUs (Intel Xeon), summing to 9.7 h.", "Together these used 156 vCPU-hours."]}}